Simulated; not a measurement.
{"formula": "Rb4BeSb2", "space_group": "R-3m", "property": "electric field gradients and quadrupole couplings", "method": {"name": "r²SCAN+rVV10", "program": "dft", "known_error": "In our tests on 74 crystals, 83 quadrupole couplings of various elements lay typically 10% from the measured ones, and within 25% four times in five, though small ones can be far off."}, "notes": ["The gradients are for atoms at rest. Vzz is the tensor's principal value of largest size. A coupling is the size of eQVzz/h, for the isotope's tabulated quadrupole moment Q (Stone, IAEA, INDC(NDS)-0833, 2021). A site's number counts its element's sites in the structure's order.", "Spin–orbit coupling is left out, which can move the gradients at and beside Sb. In our tests it moved some heavy elements' by next to nothing, and Bi's in Bi₂Se₃ by over half.", "The remaining notes are on the crystal's structure and ground state.", "The gap in r²SCAN+rVV10 is typically 20 to 30% too narrow, by our tests."], "structure": {"cell": {"a": 6.128, "c": 28.502}, "sites": [["Rb", "6c", 0, 0, 0.208], ["Rb", "6c", 0, 0, 0.3686], ["Be", "3a", 0, 0, 0], ["Sb", "6c", 0, 0, 0.0796]], "relaxed_in": "r²SCAN+rVV10", "starting_structure": "a calculated one from the Open Quantum Materials Database"}, "values": {"sites": {"Rb1": {"Vzz_1e21_V_per_m2": 0.21, "asymmetry": 0.0, "isotope": "87Rb", "quadrupole_coupling_size_MHz": 0.678, "highest_NQR_line_MHz": 0.339}, "Rb2": {"Vzz_1e21_V_per_m2": 4.57, "asymmetry": 0.0, "isotope": "87Rb", "quadrupole_coupling_size_MHz": 14.8, "highest_NQR_line_MHz": 7.38}, "Be": {"Vzz_1e21_V_per_m2": -1.05, "asymmetry": 0.0, "isotope": "9Be", "quadrupole_coupling_size_MHz": 1.34, "highest_NQR_line_MHz": 0.669}, "Sb": {"Vzz_1e21_V_per_m2": -2.98, "asymmetry": 0.0, "Vzz_axis": "along c (towards a neighbouring Be)", "isotope": "121Sb", "quadrupole_coupling_size_MHz": 39.1, "highest_NQR_line_MHz": 11.7}}}, "ground_state": {"method": "r²SCAN+rVV10", "program": "dft", "energy_above_hull_meV_per_atom": 0, "magnetic_order": "none"}, "notes_on_the_results": {"notes": ["By Löwdin's projections, Sb's p orbital along the axis of Vzz holds 1.35 electrons, and the two across it 1.51 each on average. These counts move charge from anions to cations, so they compare only between sites with like neighbours, and to about 0.03 electron. In our tests an imbalance of under 0.2 electron followed the gradient poorly."]}, "run_times": {"this_property": ["r²SCAN+rVV10 single point with electric field gradients (7 atoms, 196 k-points): 35 s on 4 vCPUs (Intel Xeon).", "r²SCAN+rVV10 single point (7 atoms, 196 k-points): 38 s on 4 vCPUs (Intel Xeon).", "Together these used 4.9 vCPU-minutes."]}}